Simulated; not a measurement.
{"material": "amorphous Hf₆₃Si₃₁Sr₆ oxynitride with 33% N", "family": "amorphous high-κ oxides", "design": {"base": "Hf", "second": "Si", "second_percent": 31, "third": "Sr", "third_percent": 6, "fourth": null, "fourth_percent": 0, "nitrogen": 33}, "nominal_atomic_percent": {"Hf": 23.64, "N": 20.62, "O": 41.86, "Si": 11.63, "Sr": 2.25}, "method": "The learned potential PET-MAD-S 1.6 cooled 6 melts of about 97 atoms (starting temperature 4000 to 4500 K) at 88 to 98 K/ps, with its pressure corrected to DFT's, to 45% of their starting temperature, and then to 300 K in a few ps. r²SCAN+rVV10 then relaxed each glass's atoms and volume at 0 K. Springs kept the hot anions from pairing. So fast a quench leaves more disorder than a real glass has, and the composition may really crystallise or unmix. VASP then calculated the cells in r²SCAN+rVV10 at one k-point, without spin. A cell counts as relaxed if no force is over 0.15 eV/Å. A learned potential proposes how the ions follow a strain or a field, and directions in which it slides are pinned. That can leave one cell's modulus a fifth too high. The moduli are Voigt's averages, an upper bound. Neighbours are counted within 1.32 times the cation's usual distance to its three nearest anions, and their means are over the cations. The mean bond length averages each kind of bond's median. The formation energy is from the elements' crystals and molecules, whose runs had their own cutoff and k-meshes, with no correction. The electrons' responses are plain r²SCAN's. The spectrum is of independent electrons on a finer mesh, with the empty bands raised by HSE06's shift. Tauc's line is fitted where α is 30,000 to 200,000 per cm, and no gap is given where it ends well below the cells' lowest transitions. The index is at 633 nm, from ε∞ in a finite field, with that spectrum's dispersion.", "check_against_measurements": {"summary": "Against measurements on dense films and bulk glasses of oxides and oxynitrides, this method's mean error, and its root-mean-square error in a change, were: density 1% low and 5% (45 cases); Young's modulus 18% low and 21% (29 cases); index 1% high and 3% (34 cases); dielectric constant κ 3% low and 37% (76 cases); Tauc gap 13% low and 23% (31 cases, and 1 with no value). Over amorphous materials of all sorts, they were 1% high and 2% for 50 bond lengths, and 1% high and 13% for 53 coordination numbers. No formation energy or thermal conductivity was compared.", "properties": {"density": {"bar": "met", "least_change_taken_as_resolved": "12%"}, "Young's modulus": {"bar": "missed, with an error in a change of 21% (23% among films), against a bar of 11% and 64% for predicting no change", "least_change_taken_as_resolved": "26%"}, "refractive index": {"bar": "missed, with an error in a change of 4.1% among films, against a bar of 3.5% and 19% for predicting no change", "least_change_taken_as_resolved": "7%"}, "dielectric constant κ": {"bar": "missed, with an error in a change of 37% (45% among films), against a bar of 15% and 90% for predicting no change", "least_change_taken_as_resolved": "57%"}, "Tauc gap": {"bar": "missed, with an error in a change of 23%, against a bar of 9% and 39% for predicting no change", "least_change_taken_as_resolved": "26%"}, "mean bond length": {"bar": "missed, with an error in a change of 2.7% among films, against a bar of 2% and 22% for predicting no change", "least_change_taken_as_resolved": "4%"}, "mean coordination number": {"bar": "missed, with an error in a change of 13% (15% among films), against a bar of 10% and 69% for predicting no change", "least_change_taken_as_resolved": "17%"}}}, "density_g_per_cm3": {"mean": 7.356, "standard_error": 0.046, "cells": 6}, "youngs_modulus_gpa": {"mean": 140.096, "standard_error": 7.493, "cells": 6}, "refractive_index": {"mean": 2.106, "standard_error": 0.012, "cells": 4}, "static_dielectric_constant": {"mean": 15.271, "standard_error": 0.47, "cells": 4}, "tauc_gap_ev": {"mean": 4.134, "standard_error": 0.071, "cells": 4}, "mean_coordination": {"mean": 5.438, "standard_error": 0.02, "cells": 6}, "mean_bond_length_angstrom": {"mean": 2.064, "standard_error": 0.005, "cells": 6}, "formation_energy_ev_per_atom": {"mean": -2.779, "standard_error": 0.006, "cells": 6}, "reuss_lower_bound_on_youngs_modulus_gpa": 128.984, "neighbours": {"Hf": {"N": {"number": 2.188, "median_distance_angstrom": 2.131}, "O": {"number": 3.717, "median_distance_angstrom": 2.112}}, "N": {"Hf": {"number": 2.517, "median_distance_angstrom": 2.131}, "Si": {"number": 0.942, "median_distance_angstrom": 1.715}, "Sr": {"number": 0.183, "median_distance_angstrom": 2.778}}, "O": {"Hf": {"number": 2.094, "median_distance_angstrom": 2.112}, "Si": {"number": 0.661, "median_distance_angstrom": 1.646}, "Sr": {"number": 0.322, "median_distance_angstrom": 2.657}}, "Si": {"N": {"number": 1.662, "median_distance_angstrom": 1.715}, "O": {"number": 2.382, "median_distance_angstrom": 1.646}}, "Sr": {"N": {"number": 1.692, "median_distance_angstrom": 2.778}, "O": {"number": 6.077, "median_distance_angstrom": 2.657}}}, "spectrum": {"note": "Near and below the gap it includes the defect states that so fast a quench leaves.", "photon_energy_ev": [3.1, 3.6, 4.1, 4.6, 5.1, 5.6, 6.1, 6.6, 7.1], "epsilon_2": [0.0, 0.0, 0.051, 0.308, 1.143, 2.084, 3.081, 3.71, 4.132]}, "notes_on_the_results": {"remarks": ["HSE06's highest filled and lowest empty levels at Γ, which may be a defect's, lie 3.88, 3.70, 3.99, 3.95 eV apart in the cells. It puts the six levels on each side of the gap 0.89 eV further apart, on average, than r²SCAN does.", "Tauc's line is fitted to the cells' mean r²SCAN spectrum of independent electrons, raised by that much, where α is 30,000 to 200,000 cm⁻¹. α first reaches 10,000 cm⁻¹ at 4.30 eV and 100,000 cm⁻¹ at 5.05 eV.", "The cells' own indices are 2.121, 2.097, 2.077, 2.128, and those cells' mean density is 7.360 g/cm³."]}, "run_times": ["melt and quench on the learned potential PET-MAD-S 1.6 (with VASP's single points, to correct its pressure), 6 runs (96 to 99 atoms): 5,902 to 8,012 s each on 4 vCPUs (AMD EPYC).", "r²SCAN+rVV10 relaxation in VASP, 6 runs (96 to 99 atoms): 249 to 1,085 s each on 16 vCPUs (AMD EPYC, Intel Xeon).", "r²SCAN response to a field in VASP, 4 runs (96 to 99 atoms): 845 to 1,856 s each on 16 vCPUs (AMD EPYC, Intel Xeon).", "r²SCAN+rVV10 force constants in VASP, 4 runs (96 to 99 atoms): 597 to 1,650 s each on 16 vCPUs (AMD EPYC).", "r²SCAN+rVV10 elastic constants in VASP, 6 runs (96 to 99 atoms): 692 to 1,904 s each on 16 vCPUs (AMD EPYC, Intel Xeon).", "HSE06 levels in VASP, 4 runs (96 to 99 atoms): 199 to 263 s each on 16 vCPUs (AMD EPYC, Intel Xeon).", "r²SCAN optical spectrum in VASP, 4 runs (96 to 99 atoms): 680 to 876 s each on 16 vCPUs (AMD EPYC, Intel Xeon)."]}